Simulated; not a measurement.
{"material": "amorphous SiO₂/largely crystalline HfO₂ with an oxide layer of 75% Nb and 25% Al", "family": "dipole layers between amorphous silica and largely crystalline hafnia", "design": {"dopant": "Nb", "codopant": "Al", "share": 25}, "added_cations_1e14_per_cm2": {"Al": 1.81, "Nb": 5.44}, "method": "Learned potentials made this structure. NEP89 quenched the two films, and PET-MAD relaxed them, and then, with every mass set to 25 u, melted the middle of the stack at 5000 K, held it at 3200 K for 4.5 ps, cooled it to 1400 K in 9 ps and then to 100 K, and relaxed it. r²SCAN at 500 eV (PAW, Γ point, dipole correction) then relaxed it for up to 12 steps, towards 0.12 eV/Å. Atoms tagged 0 stayed where the potentials put them, and those tagged 2 moved as one body. The undoped stacks' and crystalline oxides' values were calculated beforehand in the DFT code, with the same PAW files. A threshold shift is the vacuum step of a blank, which is the same stack with a layer of HfO₂, less this stack's.", "check_against_measurements": "This method missed its check: for six elements, differences between mean shifts were 0.32 V off, where 0.25 was allowed and predicting no change gives 0.44. That supports a large change's direction, and not its size. The other quantities are unchecked. Measured with Al alone, in other stacks: +40 mV for each 10¹⁴/cm² (Suarez-Segovia et al., IEEE Electron Device Letters), and +0.12 V for 0.56 nm of its oxide (Zheng et al., IEEE Transactions on Electron Devices, 2022). No measured shift was compared for Nb.", "limits": "There is no silicon channel, gate metal or fixed charge, and the layer was put at the interface by hand. The potentials have no explicit long-range electrostatics. PET-MAD's energies favour large dipoles more than r²SCAN's do, so it probably exaggerates differences between layers. The slab's free faces can set its gap. The melt's height is fixed by an assumed volume for each oxide, which the added thickness mostly repeats.", "note": "This is one small glass. Its step scatters from glass to glass by 0.6 to 1.2 V, depending on the layer, so only the mean of many is a prediction. A state's shares are as the DFT code divides it among the atoms, and another division would give other shares.", "zero_of_the_shifts": "The blank only adds HfO₂ to HfO₂, which should shift nothing, yet its vacuum step lies 0.26 ± 0.05 V from that of the stack with no layer, for an unknown cause. So the zero of these shifts is unsure by about that much, and those from the blank were mostly more negative than the measured ones. This layer's mean shift is negative from the blank and positive from the stack with no layer, so the calculation doesn't show which way it moves a threshold.", "threshold_shift_of_all_cells_V": {"mean": -0.023, "standard_error": 0.067, "cells": 127, "mean_from_the_stack_with_no_layer": 0.238}, "r2SCAN": {"vacuum_step_hafnia_less_silica_eV": -1.13, "slab_gap_eV": 3.487, "highest_filled_state_shares": {"O": 0.95, "Si": 0.0, "Hf": 0.04, "Nb": 0.01, "Al": 0.0}, "lowest_empty_state_shares": {"O": 0.3, "Si": 0.0, "Hf": 0.02, "Nb": 0.68, "Al": 0.0}, "threshold_shift_V": -0.728, "largest_force_left_eV_per_angstrom": 0.115, "dopants": {"Al": {"effective_coordination_number": 3.91, "oxygen_bond_angstrom": 1.82, "share_of_its_oxygens_on_Si": 0.0, "share_of_its_oxygens_on_Hf": 0.75}, "Nb": {"effective_coordination_number": 4.76, "oxygen_bond_angstrom": 1.93, "share_of_its_oxygens_on_Si": 0.08, "share_of_its_oxygens_on_Hf": 0.58}}, "Si_O_Si_bridges": 47, "oxygens_on_one_Si": 2, "O_O_bonds": 0}, "structure_from_the_learned_potentials": {"cell_angstrom": [10.5, 10.5, 30.0], "elements": "O O Si O Si O O O O O Si Si O O O O O O O Si O O Si O O O O O Si O O O O Si O Si O Si O O Si O O O Si O O O Si O Si Si Si Si Si O O O O O O O O O Si Si Si Si O Si O Si Hf O O O Hf Hf O O O O O O Hf Hf O O O O O O O O O O O O O O O Hf Hf O O Hf Hf O O Hf Hf O O O Hf O O Hf Hf Hf O Hf O O O O O Hf O O Hf Hf O Hf O O O O Hf Hf O O Hf Hf O O O Nb O Al Al O O O Nb O Nb O O O O Nb Nb O O Nb O O O O", "tags": "00010011011110000011101100110101000001010110010010111111110011111000000011221221212122212111122122222211211112222122112211212112221121111212111211111111111111111111111111", "positions_angstrom": [[3.497, 2.172, 6.516], [4.709, 10.22, 8.843], [0.591, 2.062, 8.878], [7.391, 2.579, 9.634], [2.102, 1.363, 6.526], [1.678, 7.81, 5.419], [0.711, 2.178, 10.426], [2.116, 2.968, 12.31], [9.574, 1.588, 8.535], [8.701, 0.637, 10.821], [6.94, 4.087, 10.039], [9.495, 5.254, 11.579], [5.776, 4.343, 11.203], [1.025, 2.388, 5.861], [9.637, 4.157, 6.609], [4.038, 8.484, 6.071], [7.383, 0.137, 8.486], [5.687, 0.768, 6.676], [5.05, 8.028, 10.723], [4.661, 5.213, 12.02], [10.375, 6.0, 10.425], [10.448, 8.305, 9.152], [4.638, 0.996, 9.829], [8.19, 4.758, 10.78], [1.365, 6.654, 7.799], [8.922, 6.267, 8.23], [8.349, 7.709, 10.442], [2.363, 7.867, 10.066], [2.509, 8.99, 6.177], [9.418, 9.227, 12.443], [2.26, 10.498, 5.651], [3.404, 0.748, 10.896], [4.19, 7.248, 8.447], [8.236, 1.189, 9.354], [9.948, 6.637, 5.884], [6.011, 10.142, 7.818], [7.526, 5.428, 6.19], [3.841, 7.218, 10.011], [5.747, 3.474, 6.591], [4.68, 9.531, 12.777], [4.978, 2.168, 7.131], [9.076, 6.48, 12.608], [10.206, 3.943, 12.209], [4.911, 2.234, 8.774], [9.001, 5.64, 6.738], [7.015, 8.269, 12.577], [5.216, 6.1, 6.551], [1.629, 1.094, 8.075], [0.611, 2.603, 11.952], [0.963, 3.523, 8.238], [5.454, 8.182, 12.274], [9.499, 7.046, 9.509], [4.51, 0.538, 12.154], [3.21, 2.898, 13.478], [8.51, 7.932, 12.055], [3.729, 5.804, 10.821], [4.027, 4.311, 13.213], [10.0, 5.164, 18.988], [6.573, 4.87, 8.644], [2.074, 9.091, 7.729], [8.247, 0.913, 13.512], [5.729, 0.908, 11.085], [0.107, 1.22, 12.673], [2.935, 2.531, 18.787], [9.2, 0.363, 12.353], [6.244, 4.941, 7.037], [4.938, 7.596, 7.079], [1.471, 7.997, 8.724], [6.199, 8.6, 7.351], [1.042, 6.544, 6.2], [1.518, 5.007, 5.916], [0.704, 3.779, 6.636], [9.949, 8.89, 20.416], [6.26, 2.136, 18.956], [6.335, 6.501, 22.766], [9.835, 3.978, 22.576], [6.236, 3.649, 20.466], [8.084, 5.385, 23.058], [8.08, 9.264, 24.512], [8.133, 10.346, 20.855], [6.334, 3.976, 22.574], [8.004, 5.165, 20.671], [2.834, 6.5, 22.768], [6.605, 0.347, 15.29], [4.584, 5.386, 23.058], [1.083, 0.138, 23.044], [8.087, 6.826, 24.578], [8.265, 8.607, 16.873], [9.833, 1.257, 22.758], [3.233, 7.712, 15.342], [6.082, 8.154, 15.324], [8.02, 2.668, 20.722], [4.586, 5.151, 20.951], [4.582, 9.265, 24.516], [4.584, 6.825, 24.581], [1.11, 5.011, 21.005], [6.331, 9.229, 22.563], [4.582, 4.012, 24.527], [9.834, 6.503, 22.756], [4.582, 1.57, 24.573], [9.834, 9.232, 22.561], [6.335, 7.975, 24.149], [4.59, 6.371, 19.186], [4.53, 10.39, 20.87], [2.834, 9.226, 22.562], [6.606, 9.614, 16.828], [9.884, 3.777, 20.445], [9.765, 2.237, 19.044], [5.766, 4.658, 18.795], [1.083, 5.386, 23.057], [9.834, 7.973, 24.143], [1.085, 4.012, 24.529], [1.083, 1.569, 24.575], [2.905, 5.107, 18.974], [2.834, 7.975, 24.149], [2.833, 1.252, 22.757], [10.038, 10.159, 18.752], [4.522, 1.123, 19.298], [9.834, 2.719, 24.156], [6.333, 2.718, 24.155], [0.924, 8.279, 17.095], [1.061, 1.213, 19.18], [8.082, 4.011, 24.531], [9.962, 0.09, 15.85], [2.832, 3.976, 22.573], [6.314, 10.106, 18.924], [2.723, 10.395, 18.863], [4.582, 0.136, 23.042], [1.079, 6.824, 24.578], [6.333, 1.253, 22.76], [8.058, 1.156, 19.293], [2.786, 3.82, 20.548], [8.083, 1.57, 24.577], [2.791, 8.965, 20.366], [1.066, 10.345, 20.881], [7.241, 2.965, 16.071], [2.097, 10.378, 15.702], [1.082, 9.264, 24.515], [1.126, 6.492, 18.344], [8.083, 0.139, 23.043], [4.54, 7.874, 20.599], [7.981, 0.736, 17.291], [6.424, 8.816, 20.475], [2.834, 2.718, 24.152], [6.461, 7.278, 19.049], [4.887, 6.308, 17.067], [4.507, 9.625, 17.068], [2.808, 8.98, 16.666], [4.375, 3.671, 16.749], [2.778, 3.937, 17.496], [9.858, 9.233, 17.141], [2.99, 7.682, 18.497], [6.046, 5.207, 15.071], [4.226, 1.633, 13.29], [8.185, 1.365, 15.447], [1.156, 7.783, 20.327], [4.973, 6.79, 15.293], [1.135, 2.554, 20.656], [9.721, 7.554, 18.698], [8.215, 7.817, 20.662], [2.355, 2.651, 14.821], [8.28, 6.33, 19.063], [0.869, 1.523, 15.536], [9.846, 2.492, 15.091], [4.995, 6.67, 12.924], [6.16, 4.335, 16.764], [4.511, 2.539, 20.763], [7.701, 5.468, 17.509], [1.586, 5.145, 16.974], [1.144, 2.043, 17.227]]}, "structure_after_r2SCAN": {"cell_angstrom": [10.5, 10.5, 30.0], "elements": "O O Si O Si O O O O O Si Si O O O O O O O Si O O Si O O O O O Si O O O O Si O Si O Si O O Si O O O Si O O O Si O Si Si Si Si Si O O O O O O O O O Si Si Si Si O Si O Si Hf O O O Hf Hf O O O O O O Hf Hf O O O O O O O O O O O O O O O Hf Hf O O Hf Hf O O Hf Hf O O O Hf O O Hf Hf Hf O Hf O O O O O Hf O O Hf Hf O Hf O O O O Hf Hf O O Hf Hf O O O Nb O Al Al O O O Nb O Nb O O O O Nb Nb O O Nb O O O O", "tags": "00010011011110000011101100110101000001010110010010111111110011111000000011221221212122212111122122222211211112222122112211212112221121111212111211111111111111111111111111", "positions_angstrom": [[3.497, 2.172, 6.516], [4.709, 10.22, 8.843], [0.591, 2.062, 8.878], [7.394, 2.573, 9.634], [2.102, 1.363, 6.526], [1.678, 7.81, 5.419], [0.739, 2.183, 10.42], [2.123, 2.933, 12.33], [9.574, 1.588, 8.535], [8.714, 0.601, 10.792], [6.942, 4.079, 10.034], [9.498, 5.234, 11.576], [5.764, 4.304, 11.182], [1.025, 2.388, 5.861], [9.637, 4.157, 6.609], [4.038, 8.484, 6.071], [7.383, 0.137, 8.486], [5.687, 0.768, 6.676], [5.048, 8.023, 10.717], [4.661, 5.188, 11.993], [10.373, 5.983, 10.418], [10.448, 8.305, 9.152], [4.649, 0.993, 9.828], [8.184, 4.75, 10.785], [1.365, 6.654, 7.799], [8.922, 6.267, 8.23], [8.349, 7.686, 10.438], [2.362, 7.861, 10.066], [2.509, 8.99, 6.177], [9.447, 9.195, 12.421], [2.26, 10.498, 5.651], [3.425, 0.746, 10.905], [4.19, 7.248, 8.447], [8.236, 1.189, 9.354], [9.948, 6.637, 5.884], [6.011, 10.142, 7.818], [7.526, 5.428, 6.19], [3.84, 7.214, 10.007], [5.747, 3.474, 6.591], [4.701, 9.516, 12.771], [4.978, 2.168, 7.131], [9.085, 6.461, 12.604], [10.211, 3.917, 12.195], [4.911, 2.234, 8.774], [9.001, 5.64, 6.738], [7.03, 8.264, 12.552], [5.216, 6.1, 6.551], [1.629, 1.094, 8.075], [0.622, 2.58, 11.95], [0.963, 3.523, 8.238], [5.47, 8.166, 12.262], [9.505, 7.039, 9.507], [4.546, 0.522, 12.146], [3.232, 2.869, 13.481], [8.523, 7.909, 12.048], [3.734, 5.79, 10.799], [4.013, 4.305, 13.196], [10.038, 4.962, 18.914], [6.573, 4.87, 8.644], [2.074, 9.091, 7.729], [8.249, 0.893, 13.438], [5.757, 0.885, 11.068], [0.129, 1.171, 12.625], [2.997, 2.358, 18.682], [9.221, 0.324, 12.31], [6.244, 4.941, 7.037], [4.938, 7.596, 7.079], [1.471, 7.997, 8.724], [6.199, 8.6, 7.351], [1.042, 6.544, 6.2], [1.518, 5.007, 5.916], [0.704, 3.779, 6.636], [9.992, 8.684, 20.331], [6.303, 1.958, 18.874], [6.388, 6.288, 22.679], [9.888, 3.765, 22.489], [6.277, 3.454, 20.38], [8.138, 5.173, 22.971], [8.134, 9.052, 24.425], [8.194, 10.137, 20.767], [6.388, 3.764, 22.487], [8.047, 4.97, 20.584], [2.888, 6.287, 22.68], [6.691, 0.153, 15.201], [4.637, 5.174, 22.971], [1.136, -0.075, 22.957], [8.141, 6.613, 24.491], [8.328, 8.438, 16.8], [9.887, 1.044, 22.671], [3.298, 7.562, 15.273], [6.144, 7.99, 15.243], [8.062, 2.472, 20.646], [4.641, 4.948, 20.86], [4.635, 9.053, 24.429], [4.638, 6.612, 24.494], [1.169, 4.813, 20.903], [6.385, 9.016, 22.475], [4.636, 3.799, 24.44], [9.888, 6.29, 22.669], [4.635, 1.357, 24.486], [9.888, 9.019, 22.473], [6.388, 7.762, 24.061], [4.649, 6.19, 19.1], [4.584, 10.185, 20.778], [2.888, 9.014, 22.475], [6.673, 9.442, 16.752], [9.942, 3.57, 20.367], [9.814, 2.028, 18.995], [5.834, 4.49, 18.716], [1.136, 5.173, 22.97], [9.888, 7.761, 24.056], [1.138, 3.799, 24.442], [1.137, 1.356, 24.488], [2.959, 4.936, 18.886], [2.888, 7.762, 24.062], [2.887, 1.04, 22.669], [10.106, 9.954, 18.659], [4.575, 0.933, 19.214], [9.888, 2.506, 24.069], [6.387, 2.506, 24.067], [0.973, 8.093, 17.016], [1.106, 1.004, 19.118], [8.136, 3.799, 24.443], [10.004, -0.071, 15.746], [2.886, 3.763, 22.486], [6.368, 9.934, 18.854], [2.773, 10.198, 18.774], [4.636, -0.076, 22.955], [1.133, 6.612, 24.491], [6.387, 1.04, 22.673], [8.092, 0.971, 19.229], [2.844, 3.633, 20.457], [8.137, 1.357, 24.489], [2.846, 8.765, 20.283], [1.115, 10.136, 20.797], [7.273, 2.799, 16.013], [2.151, 10.231, 15.679], [1.136, 9.052, 24.428], [1.16, 6.306, 18.265], [8.137, -0.073, 22.956], [4.587, 7.672, 20.522], [8.038, 0.571, 17.226], [6.468, 8.624, 20.391], [2.887, 2.506, 24.065], [6.509, 7.122, 18.955], [4.946, 6.148, 16.986], [4.573, 9.456, 16.994], [2.869, 8.81, 16.613], [4.433, 3.537, 16.658], [2.842, 3.774, 17.415], [9.924, 9.069, 17.038], [3.05, 7.511, 18.405], [6.106, 5.05, 14.971], [4.28, 1.635, 13.27], [8.237, 1.224, 15.397], [1.208, 7.58, 20.236], [5.033, 6.633, 15.211], [1.207, 2.353, 20.573], [9.758, 7.35, 18.624], [8.26, 7.61, 20.582], [2.397, 2.559, 14.824], [8.321, 6.133, 18.99], [0.915, 1.367, 15.491], [9.899, 2.352, 15.057], [5.033, 6.633, 12.881], [6.212, 4.196, 16.678], [4.555, 2.332, 20.679], [7.752, 5.313, 17.405], [1.613, 4.95, 16.904], [1.156, 1.846, 17.186]]}, "run_times": ["melt and quench of 2 cells with the learned potential PET-MAD, 64 runs (170 atoms): 2,141 to 6,332 s each on 4 vCPUs (AMD EPYC, Intel Xeon).", "r²SCAN relaxation, 128 runs (170 atoms): 119 to 1,205 s each on 16 vCPUs (AMD EPYC, Intel Xeon).", "HSE06 single point, 4 runs (170 atoms): 407 to 812 s each on 16 vCPUs (AMD EPYC)."]}